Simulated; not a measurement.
{"formula": "Cs2Cd3Te4", "space_group": "Ibam", "property": "the gap in a hybrid that is tuned to an exact condition in this crystal", "method": {"name": "an optimally tuned hybrid, starting from the crystal as relaxed in r²SCAN+rVV10", "program": "Our DFT code; Quantum ESPRESSO 7.5 and the patched development version 8.0dev_s227 for the tuning; Wannier90 4.0.3", "run_in": "an optimally tuned hybrid with spin–orbit coupling", "in_general": "It is a PBE-based variant of Wing et al.'s hybrid (arXiv:2012.03278). Exact exchange has a share 1/ε∞ at long range. At short range it is tuned until removing an electron from a valence Wannier function costs its level's depth. Elements beyond Ni bring spin–orbit coupling. On 16 simple solids' measured cells, ours missed measured gaps by 0.13 eV on average, 0.4 at worst, allowing for omitted zero-point motion. Quantum ESPRESSO gives the energies, Wannier90 the function, pydefect the images' term and our DFT code the bands. Our own scripts find the share and the function's level and spread, and take spin–orbit coupling and off-mesh edges from a simpler hybrid.", "caveats": ["With r²SCAN's permittivity in place of a hybrid's, this version's gaps lay 0.1 eV under the published method's on average in 16 solids, and 0.3 eV under at most."]}, "notes": ["The crystal as relaxed in r²SCAN+rVV10 was calculated, with no atom moved, in a hybrid based on PBE whose share of exact exchange changes smoothly with the distance between electrons, from one value to another, and is half-way at 1.3 Å. That distance, set by a range parameter of 0.2 per bohr, is held fixed. Quantum ESPRESSO and Wannier90 tuned the share, and our DFT code gave the bands.", "The share at short range was tuned on a Wannier function of the topmost isolated valence bands (12 per formula unit), the one whose mean level was highest in a first trial. Its centre is at Te, and its spread is 3.63 Å²."], "values": {"band_gap_by_the_optimally_tuned_hybrid_in_eV": 2.78, "excess_of_the_least_direct_gap_over_the_band_gap_by_the_optimally_tuned_hybrid_in_eV": 0, "tuned_share_of_exact_exchange_at_short_range_in_%": 33.6, "spread_of_the_Wannier_function_that_it's_tuned_on_in_Å²": 3.63}, "structure": {"cell": {"a": 6.716, "b": 13.124, "c": 15.493}, "sites": [["Cs", "8j", 0.2309, 0.3779, 0], ["Cd", "4a", 0, 0, 0.25], ["Cd", "8g", 0, 0.2719, 0.25], ["Te", "16k", 0.2267, 0.8699, 0.3595]], "relaxed_in": "r²SCAN+rVV10", "starting_structure": "a measured one from the Crystallography Open Database"}, "notes_on_the_results": {"notes": ["At long range the share is 17.8%, the inverse of the electronic permittivity, which by perturbation theory in r²SCAN is 5.60, the mean of the principal values 5.14, 5.80 and 5.87.", "In exact theory, taking an electron out of the highest filled level costs just that level's depth. A solid's bands are too spread out to show whether a hybrid obeys this, so it is asked of the function. In a cell of 36 atoms, with 0.33 eV added for the hole's periodic images, taking the electron out cost 0.08 eV more than the depth at a share of 27%, and 0.01 eV more than the depth at a share of 33%. A straight line through those gives the tuned share, 33.6%. An error of a tenth in the images' term would move that by 2.6 points.", "Band gap in the tuned hybrid, with spin–orbit coupling: 2.78 eV, direct, at Γ. Without the coupling the band gap is 3.04 eV. The change that the coupling makes was found on a coarser k-mesh."]}, "run_times": {"this_calculation": ["Our DFT code, r²SCAN DFPT permittivity and Born charges with their ground state (18 atoms, 24 k-points, 24-point k-mesh for the density and further k-points of its own for the field's response): 3.1 min on 16 vCPUs (Intel Xeon).", "pydefect, image-charge correction: 1 s on 4 vCPUs (Intel Xeon).", "Our DFT code, PBE-based global hybrid single point with band energies, 2 runs (18 atoms): 2.7 min (24 k-points, bands at 2 k-points) and 3.0 min (12 k-points, bands at 4 k-points) on 32 vCPUs.", "Our DFT code, range-separated hybrid single point, 2 runs (18 atoms): 2.2 min (12 k-points) and 4.5 min (24 k-points) on 32 vCPUs.", "Our DFT code, r²SCAN+SOC single point with band energies (18 atoms, 12 k-points, with a search for the band edges over many further k-points): 47 s on 16 vCPUs (Intel Xeon).", "Our DFT code, PBE-based global hybrid+SOC single point (18 atoms, 12 k-points): 42 min on 32 vCPUs (Intel Xeon)."]}}